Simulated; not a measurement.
{"formula": "VMnIrGa", "space_group": "I-4m2", "property": "Mössbauer parameters", "of": {"nucleus": "193Ir"}, "method": {"name": "r²SCAN", "program": "dft", "known_error": "These runs use the DFT code's usual PAW data, as the ground state did."}, "notes": ["The hyperfine field rests on the calculated magnetic order, leaves out its orbital and dipolar parts, which can be as large, and isn't given as a value. It has hardly been tested at this nucleus, and may be several times off.", "Spin–orbit coupling is left out, which can move the gradients at and beside Ir. In our tests it moved some heavy elements' by next to nothing, and Bi's in Bi₂Se₃ by over half.", "The gradients are those of the magnetic state, whose order, uneven filling of the orbitals or slight distortion can give a site a gradient or an asymmetry that the structure's symmetry forbids.", "The remaining notes are on the crystal's structure and ground state.", "r²SCAN can give a metal moments that are too large, or that the real one lacks, and can choose the wrong order."], "structure": {"cell": {"a": 3.843, "c": 7.437}, "sites": [["V", "2a", 0, 0, 0], ["Mn", "2c", 0, 0.5, 0.25], ["Ir", "2d", 0, 0.5, 0.75], ["Ga", "2b", 0, 0, 0.5]], "relaxed_in": "r²SCAN", "starting_structure": "a calculated one from the Open Quantum Materials Database"}, "values": {"sites": {"Ir": {"isomer_shift_mm_per_s": 0.6, "quadrupole_splitting_mm_per_s": -0.03, "Vzz_1e21_V_per_m2": -0.164, "asymmetry": 0, "Vzz_axis": "along c", "contact_hyperfine_field_T": null}}}, "ground_state": {"method": "r²SCAN", "program": "dft", "energy_above_hull_meV_per_atom": 40, "magnetic_order": "ferrimagnetic"}, "notes_on_the_results": {"notes": ["The parameters are for atoms at rest. Velocities are for the γ ray of 73 keV. The splitting has the sign of eQVzz, for the ground level's tabulated quadrupole moment Q of +751 mb (Stone, IAEA, INDC(NDS)-0833, 2021).", "At Ir the calculation gives a contact hyperfine field of −23.3 T, counted as positive along the crystal's net spin moment.", "By Löwdin's projections in the DFT code, Ir's d orbitals hold 8.06 electrons, and dxy + dx²−y² − (dxz + dyz)/2 − dz² is +0.05, with z along the axis of Vzz. These counts move charge from anions to cations, so they compare only between sites with like neighbours, and to about 0.03 electron. A positive imbalance makes Vzz more positive, but uneven p orbitals, which aren't counted, often outweigh it.", "The isomer shift is against Ir metal, from the density at the nucleus by a straight line that is fitted to the measured shifts of 7 sites. So few sites make the known error itself unsure, and five of them are complex ions, which we calculated in salts of our own choice.", "The remaining notes are on the crystal's structure and ground state.", "The crystal's relaxation began in space group F-43m with 4 atoms in the primitive cell, and didn't keep that symmetry."]}, "run_times": {"this_property": ["r²SCAN single point with electric field gradients (8 atoms, 3,584 k-points, spin-polarised): 63 s on 16 vCPUs (Intel Xeon).", "r²SCAN single point with electric field gradients on a coarser k-mesh as a check (8 atoms, 1,690 k-points, spin-polarised): 1.9 min on 4 vCPUs (Intel Xeon).", "r²SCAN single point (8 atoms, 2,048 k-points, spin-polarised): 86 s on 16 vCPUs (AMD EPYC).", "Together these used 47 vCPU-minutes."]}}